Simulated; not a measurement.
{"formula": "Ti2Fe3Sb2", "space_group": "R3m", "property": "orbital make-up of the electronic states", "method": {"name": "r²SCAN, with Löwdin's projections of the states", "program": "our DFT code", "known_error": "In our tests on 61 crystals, our DFT code and VASP agreed within 0.05 eV on a centre and 1 point on a share nine times in ten, but another choice of orbitals often changes a share by 10 to 60% of itself, and typically moves a centre by 0.1 eV, or by 0.3 for an early metal's d and 0.7 for a metal's p."}, "notes": ["Our DFT code projects the states on free atoms' orbitals, made orthogonal by Löwdin's method, and our own script averages over energy, so counts and shares are approximate.", "A shell's centre is the mean energy of the middle 80% of its filled states, over all its element's atoms, and its marks are the means around their 10% and 90% points. Its count includes its share of the bonds, so a formally empty shell has one too.", "Energies are from the Fermi level, and states are counted down to −12 eV, or −17 for Ti 3d, Sb 5s and Sb 5p. A shell may have gaps between its marks, so its centre is a mean and needn't be a level. Weight in a distant band can pull a mark far out, and the centre too.", "Densities of states are of both spins, and are converged to about 5%, except beside narrow peaks and in dips. Those at the Fermi level are averaged over about 0.1 eV, so beside a steep edge they take in its tail.", "The rest of the states lies in shells that aren't named, such as most elements' outer s, or in no orbital, as between the atoms. Most metals' empty p shells aren't projected on, so their neighbours' counts and shares take in part of that weight.", "These states are calculated without spin–orbit coupling, which would split Sb 5p.", "The remaining notes are on the crystal's structure and ground state.", "r²SCAN puts the magnetic metals Cr, Fe and Co too low in energy beside many of their compounds, so one that has been made can seem unstable, most of all where that element is among its competing phases.", "r²SCAN can give a metal moments that are too large, or that the real one lacks, and can choose the wrong order."], "caution": "The crystal's structure or ground state is in some doubt; see the notes after the results.", "values": {"filled_shells": {"Ti 3d": {"electrons_per_atom": 3.0, "centre_eV": -1.96, "lower_mark_eV": -5.1, "upper_mark_eV": -0.6}, "Fe 3d": {"electrons_per_atom": 7.1, "centre_eV": -1.81, "lower_mark_eV": -3.8, "upper_mark_eV": -0.6}, "Sb 5s": {"electrons_per_atom": 1.5, "centre_eV": -10.84, "lower_mark_eV": -11.7, "upper_mark_eV": -7.9}, "Sb 5p": {"electrons_per_atom": 3.7, "centre_eV": -4.45, "lower_mark_eV": -6.3, "upper_mark_eV": -2.1}}, "states_at_the_fermi_level_per_eV_per_atom": 0.2, "mean_states_per_eV_per_atom_in_ranges_from_the_fermi_level": {"−1.5 to 0 eV": 1.24, "−0.3 to 0 eV": 0.54, "0 to 0.3 eV": 0.24, "0 to 1.5 eV": 0.54}, "shares_at_the_fermi_level_percent": {"Fe 3d": 60, "Ti 3d": 26, "Sb 5p": 6, "the rest": 8}, "states_at_the_fermi_level_per_eV_per_atom_of_its_element": {"Ti 3d": 0.18, "Fe 3d": 0.28, "Sb 5s": 0.003, "Sb 5p": 0.043}}, "structure": {"cell": {"a": 4.235, "c": 20.608}, "sites": [["Ti", "3a", 0, 0, 0], ["Ti", "3a", 0, 0, 0.4946], ["Fe", "3a", 0, 0, 0.1247], ["Fe", "3a", 0, 0, 0.6206], ["Fe", "3a", 0, 0, 0.8735], ["Sb", "3a", 0, 0, 0.2512], ["Sb", "3a", 0, 0, 0.7451]], "relaxed_in": "r²SCAN", "starting_structure": "a calculated one from the Open Quantum Materials Database"}, "ground_state": {"method": "r²SCAN", "program": "our DFT code", "energy_above_hull_meV_per_atom": 101, "magnetic_order": "antiferromagnetic"}, "notes_on_the_results": {"notes": ["Within 1.5 eV of the Fermi level the density of states, per eV and atom and averaged over about 0.1 eV, is highest (1.83) at the lower end of that range. Within 1.5 eV of the Fermi level it is lowest (0.17) at +0.05 eV.", "The remaining notes are on the crystal's structure and ground state.", "In its magnetic order, a distortion strains the crystal by up to 0.5% and shifts atoms by up to 0.02 Å, which is averaged out in the structure that is given.", "The ground state's bands, in r²SCAN, touch or overlap only slightly, and that functional can close a real gap."]}, "run_times": {"this_property": ["Our DFT code, r²SCAN single point with density of states (14 atoms, 225 k-points, 1,600-point k-mesh for the density of states, spin-polarised): 3.1 min on 16 vCPUs (AMD EPYC)."]}}